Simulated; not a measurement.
{"formula": "MnHCl4", "space_group": "C2/c", "property": "refractive index and optical absorption", "method": {"name": "r²SCAN+U+rVV10 by independent particles, moved to HSE06's gap, without excitons, local fields, phonons or spin–orbit coupling", "program": "dft", "known_error": "We have no test on magnets, and in our tests on 54 other crystals with direct gaps over 1.2 eV, it missed the refractive index measured below the gap by 3% on average."}, "notes": ["The onsets share the error of HSE06's gap. In our tests on 44 magnetic insulators of 3d metals, HSE06 missed the measured gap, mostly an edge of absorption, by 0.7 eV on average, and was usually too wide.", "The remaining notes are on the crystal's structure and ground state.", "In our tests on five chlorides and bromides, the gap in r²SCAN with a U was up to 1.5 eV too narrow.", "r²SCAN+U+rVV10 can choose the wrong magnetic order, or give one to a crystal that really has none."], "caution": "Some of these results are doubtful; see the notes after them.", "structure": {"cell": {"a": 5.643, "b": 17.145, "c": 5.972, "beta": 95.69}, "sites": [["Mn", "4e", 0, 0.056, 0.25], ["H", "4e", 0, 0.649, 0.25], ["Cl", "8f", 0.2326, 0.0515, 0.5806], ["Cl", "8f", 0.244, 0.347, 0.8954]], "relaxed_in": "r²SCAN+U+rVV10 (U = 1.7 eV on Mn)", "starting_structure": "a calculated one from the Alexandria database"}, "values": {"refractive_index_at_long_wavelengths": 1.93, "electronic_permittivity": 3.73, "refractive_index_at_589_nm": 2.0, "refractive_index_at_589_nm_by_polarisation": {"along b": 1.73, "at 20° from a": 1.88, "at 25° from c": 2.34}, "birefringence_at_long_wavelengths": 0.291, "birefringence_at_589_nm": 0.618, "abbe_number": null, "onset_of_direct_absorption_at_1_per_μm_eV": 1.82, "onset_above_band_gap_eV": 0.12, "onset_of_direct_absorption_at_10_per_μm_eV": 2.6, "direct_absorption_at_589_nm_per_μm": 3.0, "efficiency_of_an_ideal_solar_cell_0.5_μm_thick_by_direct_absorption_percent": 21.4}, "ground_state": {"method": "r²SCAN+U+rVV10", "program": "dft", "energy_above_hull_meV_per_atom": 63, "magnetic_order": "antiferromagnetic"}, "notes_on_the_results": {"notes": ["Every transition is moved up by 1.03 eV, which makes the least direct gap 1.70 eV, as in HSE06. That is also its band gap, to within 0.02 eV.", "The transition across r²SCAN+U+rVV10's least direct gap is forbidden or nearly so: its Kane energy 2|p|²/m is under 0.01 eV. No transition at that point up to 3.0 eV higher has a mean Kane energy of 1 eV.", "Some polarisation reaches 1 per μm at 1.73 eV, and at 2.06 eV all of them do, a spread of 0.33 eV. The first polarisation lies at 32° from a and the last at 22° from c, 30° apart.", "Up to 9 eV, the mean ε₂, smoothed by 0.1 eV, has 6 peaks, of which the lowest in energy and the most prominent are 0.61 at 2.0 eV, 2.6 at 2.7 eV, 2.7 at 3.5 eV and 2.7 at 5.3 eV.", "Light of 589 nm lies above the direct gap, so the index there is the real part of a complex one, which we haven't tested and which can change fast with the wavelength. The mean index rises by 0.2698 from 656 to 486 nm, for an Abbe number of 3.7, which doesn't count, since the crystal absorbs at or near those wavelengths.", "Sunlight (AM1.5G) offers 22.7 mA/cm² above the band gap of 1.69 eV, of which a film 500 nm thick on a mirror, with no reflection at its front, absorbs 16.8. With only the radiative loss of a perfect absorber with that gap, a film's efficiency would be 21.4%. That is as uncertain as the absorption near the edge.", "The shift exceeds the gap that it corrects, so the strength of the absorption near the edge is uncertain. Where that absorption is strong, the index is uncertain too, even at long wavelengths. In a magnet one shift for all transitions is crude, and those within an ion's own shell, which colour many such crystals, are missing. Local fields would lower the index and the absorption most for light polarised perpendicular to its layers. In our tests on four layered semiconductors, that index less the one within the layers was 0.2 to 0.6 too high, so a large birefringence may be half the real one, and a small one many times too small or of the wrong sign."]}, "run_times": {"this_property": ["HSE06 single point with band energies (24 atoms, 12 k-points, bands at 8 k-points, spin-polarised): 52 s on 16 vCPUs (Intel Xeon).", "r²SCAN+U+rVV10 single point with independent-particle optics (24 atoms, 96 k-points, 48-point k-mesh for the optics, 214 bands, k·p interpolation between the k-points, spin-polarised): 2.9 min on 16 vCPUs (Intel Xeon).", "r²SCAN+U+rVV10 single point with independent-particle optics (24 atoms, 96 k-points, 1 k-point for the optics, 56 empty bands, spin-polarised): 82 s on 16 vCPUs (Intel Xeon).", "Together these used 81 vCPU-minutes."]}}